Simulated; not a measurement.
{"step": "SiH3N(CH3)2* → SiH2N(CH3)2* + H*", "covered_by": "iPr-dad*, 1 in the cell, or 0.6 a nm²", "abbreviations": {"iPr-dad": "1,4-diisopropyl-1,4-diazabutadiene, C8H16N2"}, "face": "NiSi(111)", "about": "Part of a network of reactions for the thermal atomic layer deposition of NiSi on itself. The slab was cut from the crystal at rev-vdW-DF2's lattice (a = 5.156, b = 3.364, c = 5.600 Å), and is 8.2 Å thick, with its lowest 57% of atoms held and Ni and Si outermost. In rev-vdW-DF2 it had the lowest surface energy, by only 1 to 3%, of 39 endings of 9 low-index faces that aren't polar, each in its smallest cell, at chemical potentials midway between those of the film's equilibria with its two neighbouring solids. In rev-vdW-DF2's tests of this slab with Cl, CO and an adatom, a finer k-mesh than the energies' moved an energy of adsorption by up to 0.01 eV (0.8%), a wider cell (where the site was the same) by 0.009 eV (0.7%), and more held layers by 0.03 eV (2.3%), where the percentages are of those energies' mean size.", "method": "Plane-wave PAW DFT in our DFT code. rev-vdW-DF2 made the structures and vibrations, from starts that learned potentials proposed, and r²SCAN+rVV10, optB88-vdW and RPBE are single points on those structures. optB88-vdW is close kin to rev-vdW-DF2, so their agreement shows little. RPBE has no dispersion, so it binds large fragments too weakly, to the slab and to each other. A star marks what is adsorbed. Energies are electronic, with no zero-point energy unless they say so. PET-MAD ran with D3 dispersion. The slab is Ni56Si64, with its lowest 68 atoms held, in a cell of 1.54 nm² by 25 Å, with a dipole correction. Its k-mesh is 2×2 shifted for structures and 3×3 shifted for energies, which are extrapolated from a Gaussian smearing of 0.2 eV. Each energy had a search for lower electronic states. rev-vdW-DF2's also tested for a magnet, and the other methods have spin only where it found one. In a bond or a structure the slab's atoms are marked (s) and the layer's (l), and z is from the slab's highest atom under the layer alone. Atoms count as bonded within 1.22 times the sum of their covalent radii plus 0.1 Å, and hollows of different stacking aren't told apart. Wavenumbers are with the slab held still, so by the reduced mass the stretch of a bond to one of its atoms is too low, by up to about half where that atom is much the lighter. The layer is held still too, so the stretch of a heavy atom's bond to one of its light atoms can be several times too low. The layer's copies are spectators, and whatever the equation names is added to them. Every structure has that same count, which stay whole on the slab but are arranged anew, and its energy is taken against the layer alone, as its own search arranged it, which needn't be the lowest way. What is added can squeeze the spectators into the rest of a small cell, which can cost more than on a wide face at this coverage. Only a metal atom that is added, bare or in a complex, may bond to spectators, and not if one of its ligands is their like. Any other bond to one counts as another species, and so as another step. Whether such a layer would form, or last at a process's temperature, isn't tested here. Each reactant and product is at its lowest found, in a cell of its own with the whole layer. But SiH3N(CH3)2* was sought by landing the free molecule, so a lower form may lie behind a barrier. A path may pass through such a form, and the values still count from the given one.", "the_layer_alone_in_rev-vdW-DF2": {"copies_by_their_bonds": {"C to 1 Si; N to 1 Si (×2)": 1}}, "search": "The learned potential PET-MAD began 18 scans and 40 guesses with the bonds half made, tried tops in 64 further arrangements of the spectators, and refined the lowest. DFT tried 2 of its lowest paths, and a lower one may exist. Moves between sites, of the spectators too, are taken to be faster than the step.", "known_errors": ["Against 15 barriers of small molecules on Ru, Rh, Ir and NiAl, derived from measurements (three are those of functionals that match molecular beams, one of them RPBE), the mean absolute error was 0.41 eV (46% of the mean size) in rev-vdW-DF2, 0.50 (55%) in r²SCAN+rVV10, 0.35 (39%) in optB88-vdW and 0.16 (18%) in RPBE. On average rev-vdW-DF2 put the 7 from the gas 0.56 eV (77%) too low, the 5 splittings on the surface 0.29 eV (31%) too low and the 3 recombinations 0.28 eV (22%) too high. In rev-vdW-DF2, 29 differences between them of over 0.2 eV (0.87 on average) were 58% off, and 86% had the right sign. So rev-vdW-DF2 missed our pass mark (0.2 eV and 25%, with differences under 50% off and 85% right in sign). RPBE met it. Trends between faces are barely tested. No measured case had a halogen, a precursor or a large ligand, or was on Mo or a silicide.", "That check is of clean faces. Among spectators only two values were checked, water's binding among O on Ru and CO's barrier to burning among O on Rh (with 0.44 of a layer, against the measured 0.5), and the mean absolute error was 0.18 eV (20% of the mean size) in rev-vdW-DF2, 0.33 (37%) in r²SCAN+rVV10, 0.18 (21%) in optB88-vdW and 0.27 (30%) in RPBE. These are too few for a pass.", "A lower arrangement may exist. A fragment that is no step's reactant has seldom had such a start.", "Of 161 random states and tops on covered faces, a search twice as long from another seed found one lower by over 0.1 eV for 29 (18%), by 1.12 eV at most, and only a higher one for 25. It found one for 1 of the 2 that had none.", "In 14 random cases with no spin in the narrower cells, VASP's r²SCAN+rVV10 gave the saddles' heights over their two ends within 0.008 eV of this program's on average (1.0% of their mean size), and 0.04 eV at worst."], "outcome": "The top is a saddle that was converged on DFT's forces, with a negative curvature along its mode. DFT relaxations from its two sides gave the structures before and after it. Those could stop at 0.05 eV/Å, so either may be a shelf and no true minimum.", "top_above_the_reactants_eV": {"covered": {"rev-vdW-DF2": 0.05, "r²SCAN+rVV10": 0.05, "optB88-vdW": 0.08, "RPBE": 0.07, "range": "0.03 eV, of values near zero (0.03 eV without RPBE)"}}, "top_above_the_free_molecule_eV": {"covered": {"rev-vdW-DF2": -1.22, "r²SCAN+rVV10": -1.48, "optB88-vdW": -1.12, "RPBE": 0.14, "range": "1.62 eV, 164% of their mean size (0.36 eV without RPBE)", "signs": "differ, but only by RPBE's"}, "clean": {"rev-vdW-DF2": -1.13, "r²SCAN+rVV10": -1.33, "optB88-vdW": -1.11, "RPBE": 0.03}}, "rise_of_the_top_from_the_clean_face_eV": {"rev-vdW-DF2": -0.08, "r²SCAN+rVV10": -0.15, "optB88-vdW": -0.01, "RPBE": 0.11, "range": "0.26 eV, of values near zero (0.14 eV without RPBE)", "signs": "differ, but only by RPBE's"}, "entrance": "PET-MAD pressed the molecule through the layer onto the slab and lifted it off in several ways, and DFT relaxed only the highest point of the lowest one or two, with the height of its centre held and springs that keep its bonds from stretching far, which can raise it. A point whose layer then moved by over 0.8 Å is passed over, so the easiest way in may be lower. It lay 4.0 Å from the slab, and at -0.36 eV against the free molecule in rev-vdW-DF2. So no clear barrier over the gas was seen, but the potential may hide one further in. The layer moved by up to 0.7 Å in that relaxation, so a point further in may lie higher.", "rates": {"about": "By transition-state theory, at kT/h over the highest in free energy of the top and the two sides, with no tunnelling, diffusion or count of equivalent paths. Where two fragments meet, a constant is per site, and is to be multiplied by both coverages. The adsorbate's atoms vibrate harmonically on a rigid slab, with imaginary modes and those under 50 cm⁻¹ raised to that, which understates the entropy of what is loosely bound. They leave out the layer's own vibrations and the entropy of its arrangements. The products apart have no energy here, so no rise to them is counted.", "°C": [200, 300, 400], "forward": {"rev-vdW-DF2_zero_point_change_to_the_top_eV": -0.04, "rev-vdW-DF2_prefactor_over_the_top_at_300_°C_per_s": "7.5e+12", "log10_rate_constant_per_s": {"rev-vdW-DF2": [12.7, 12.8, 12.8], "r²SCAN+rVV10": [12.7, 12.8, 12.9], "optB88-vdW": [12.4, 12.5, 12.6], "RPBE": [12.5, 12.7, 12.7], "range": [0.3, 0.3, 0.3], "range_without_RPBE": [0.3, 0.3, 0.3]}}, "from_the_gas": {"about": "Of an ideal gas that is trapped at every collision, and then either leaves or takes this step, on 15 sites a nm². It assumes a free way to where the path begins, which may be a ready hole in the layer, so the real chance may be orders of magnitude lower.", "collisions_per_site_and_s_at_10_Pa": [9300.0, 8500.0, 7800.0], "log10_chance_per_collision_if_the_way_in_is_free": {"rev-vdW-DF2": [0.0, 0.0, 0.0], "r²SCAN+rVV10": [0.0, 0.0, 0.0], "optB88-vdW": [0.0, 0.0, 0.0], "RPBE": [-7.3, -7.0, -6.7], "range": [7.3, 7.0, 6.7], "range_without_RPBE": [0.0, 0.0, 0.0]}}}, "in_rev-vdW-DF2": {"apart": {"SiH3N(CH3)2*": "N to 1 Si; Si to 1 Ni and 1 Si; H to 1 Ni", "H*": "H to 1 Si"}, "along_the_path": {"before": {"eV_against_the_top_on_the_structures_mesh": -0.05, "parting_Si10–H11_Å": 1.8, "bonded": "N to 1 Si; Si to 1 Ni and 1 Si; H to 1 Ni"}, "top": {"eV_against_the_top_on_the_structures_mesh": 0.0, "parting_Si10–H11_Å": 2.24, "bonded": "N to 1 Si; Si to 1 Ni and 1 Si; H to 1 Ni"}, "after": {"eV_against_the_top_on_the_structures_mesh": -0.7, "parting_Si10–H11_Å": 4.55, "bonded": "N to 1 Si; Si to 1 Si; H to 1 Si"}}, "at_the_top": {"bonds_to_the_slab_Å": {"N5–Si(s)": [1.94], "Si10–Si(s)": [2.42], "Si10–Ni(s)": [2.5], "H11–Ni(s)": [1.54]}, "own_bonds_Å": {"C1–N5": 1.49, "N5–C6": 1.49, "N5–Si10": 2.03, "Si10–H12": 1.51, "Si10–H13": 1.51}, "bader_charge_e": -0.51, "bader_charges_e": {"C1": 0.27, "N5": -1.44, "C6": 0.28, "Si10": 1.79}, "work_function_eV": {"the_layer_alone": 3.88, "with_it": 3.53}, "wavenumbers_cm-1": "430i 101 108 142 203 227 234 253 266 307 335 388 436 460 499 737 861 873 906 1000 1075 1095 1141 1189 1380 1406 1411 1419 1433 1435 1690 2018 2056 2915 2919 2984 2986 3013 3018", "to_the_nearest_spectators_Å": ["H4–H(l) 2.51"], "structure_Å": "C1 0.00 0.00 2.55; H2 0.47 -1.00 2.58; H3 -0.11 0.39 3.57; H4 -0.99 -0.09 2.09; N5 0.83 0.94 1.76; C6 2.07 1.20 2.54; H7 2.72 1.92 2.01; H8 1.80 1.63 3.52; H9 2.63 0.27 2.68; Si10 -0.20 2.67 1.51; H11 -1.01 4.75 1.33; H12 1.03 3.48 1.85; H13 -1.00 2.59 2.78; Si(s) 1.23 0.25 -0.01; Si(s) -1.68 1.88 -0.24; Ni(s) -1.18 4.29 -0.12; H(l) -2.35 -1.14 3.93"}}, "notes": ["Some of the clean face's values are from a cell of another width.", "On the clean face, the saddle's mode hardly changes the reacting Si–H distance, so it's mainly another motion, such as a turn, a slide or an approach to the slab.", "The two faces' tops are bound in unlike ways, so their difference includes a change of path."], "doubts": ["Some of these results are doubtful; see the notes after them."], "notes_on_the_results": {"doubts": ["In rev-vdW-DF2 1 of 6 starts of SiH3N(CH3)2* didn't stay as they were. The lowest of those became SiH2N(CH3)2* + H*, 0.18 eV below the given state, which may be short-lived."]}, "run_times": ["a search for a fragment's layers with the learned potential PET-MAD (276 atoms): 7,691 s on 16 vCPUs (AMD EPYC).", "anneals by molecular dynamics, and relaxations with a learned potential, and not DFT (146 atoms): 81 s on one shared H100.", "relaxations with a learned potential, and not DFT (146 atoms): 2 s on one shared H100.", "rev-vdW-DF2 relaxation of a slab in our DFT code, 4 runs (146 atoms): 213 to 655 s each on 16 vCPUs (AMD EPYC).", "rev-vdW-DF2 single point on a slab in our DFT code, with a search for lower electronic states, 4 runs (146 to 159 atoms): 151 to 984 s each on 16 vCPUs (AMD EPYC, Intel Xeon).", "a search for a fragment's poses with the learned potential PET-MAD (133 atoms): 1,913 s on 16 vCPUs (Intel Xeon).", "a search for a step's saddles with the learned potential PET-MAD, 2 runs (133 to 159 atoms): 2,240 to 2,851 s each on 16 vCPUs (AMD EPYC).", "a search for a fragment's poses among spectators with the learned potential PET-MAD (159 atoms): 1,762 s on 16 vCPUs (AMD EPYC).", "rev-vdW-DF2 search for a saddle and its ends in our DFT code, with the learned potential PET-MAD choosing the steps (159 atoms): 2,384 s on 16 vCPUs (AMD EPYC).", "r²SCAN+rVV10 single point on a slab in our DFT code, with a search for lower electronic states, 2 runs (146 to 159 atoms): 288 to 410 s each on 16 vCPUs (AMD EPYC, Intel Xeon).", "optB88-vdW single point on a slab in our DFT code, with a search for lower electronic states, 2 runs (146 to 159 atoms): 265 to 329 s each on 16 vCPUs (Intel Xeon).", "RPBE single point on a slab in our DFT code, with a search for lower electronic states, 2 runs (146 to 159 atoms): 93 to 164 s each on 16 vCPUs (AMD EPYC, Intel Xeon).", "rev-vdW-DF2 force constants of an adsorbate by finite differences in our DFT code, 3 runs (159 atoms): 858 to 1,711 s each on 16 vCPUs (Intel Xeon)."]}